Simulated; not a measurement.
{"formula": "BiCrWO6", "space_group": "P4_2nm", "property": "orbital make-up of the electronic states", "method": {"name": "r²SCAN+U (U = 1 eV on Cr and 3 eV on W), with Löwdin's projections of the states", "program": "our DFT code", "known_error": "In our tests on eleven compounds of Cr to Ni, VASP's U, which acts on other orbitals than our DFT code's, gave the d states 1 to 9 points more of the valence edge, in one made the lowest empty state another band's, and moved the d states' centre up by up to 0.4 eV and the anion's p down by up to 0.6 in the five where those were compared, while another choice of orbitals often changes a share by 10 to 60% of itself."}, "notes": ["Our DFT code projects the states on free atoms' orbitals, made orthogonal by Löwdin's method, and our own script averages over energy, so counts and shares are approximate.", "A shell's centre is the mean energy of the middle 80% of its filled states, over all its element's atoms, and its marks are the means around their 10% and 90% points. Its count includes its share of the bonds, so a formally empty shell has one too.", "What a shell has below the lowest energy that is counted, as in the 2s bands of N, O and F, is left out, so its count can be short.", "Energies are from the valence-band top, and states are counted down to −12 eV, or −17 for Bi 6s. A shell may have gaps between its marks, so its centre is a mean and needn't be a level. Weight in a distant band can pull a mark far out, and the centre too.", "The U lowers the filled states of the shell that it acts on and raises the empty ones, so these figures depend on its size.", "The shares of the highest filled and the lowest empty state are means over any states that are degenerate with them. Those within 0.3 eV can differ, since a flatter band nearby can outweigh that state.", "The rest of the states lies in shells that aren't named, such as most elements' outer s, or in no orbital, as between the atoms. Most metals' empty p shells aren't projected on, so their neighbours' counts and shares take in part of that weight.", "These states are calculated without spin–orbit coupling, which would split Bi 6p and W 5d.", "The remaining notes are on the crystal's structure and ground state.", "In our tests on oxides, the gap in r²SCAN with a U missed measured ones by 0.5 eV on average, and was about as often too wide as too narrow.", "With spin–orbit coupling a gap in r²SCAN+U is usually too narrow, so it needn't be nearer the real one than the gap without.", "r²SCAN+U can choose the wrong magnetic order, or give one to a crystal that really has none."], "caution": "The crystal's structure or ground state is in some doubt; see the notes after the results.", "values": {"filled_shells": {"Bi 6s": {"electrons_per_atom": 1.8, "centre_eV": -7.98, "lower_mark_eV": -10.3, "upper_mark_eV": -0.5}, "Bi 6p": {"electrons_per_atom": 1.2, "centre_eV": -4.8, "lower_mark_eV": -6.7, "upper_mark_eV": -2.1}, "Cr 3d": {"electrons_per_atom": 4.0, "centre_eV": -2.57, "lower_mark_eV": -5.5, "upper_mark_eV": -0.6}, "W 5d": {"electrons_per_atom": 3.0, "centre_eV": -5.09, "lower_mark_eV": -6.6, "upper_mark_eV": -2.0}, "O 2p": {"electrons_per_atom": 4.9, "centre_eV": -3.6, "lower_mark_eV": -6.1, "upper_mark_eV": -1.3}}, "shares_within_0.3_eV_of_the_valence_band_top_percent": {"O 2p": 62, "Bi 6s": 16, "Cr 3d": 10, "W 5d": 6, "Bi 6p": 1, "the rest": 4}, "shares_within_0.3_eV_of_the_conduction_band_bottom_percent": {"W 5d": 45, "Cr 3d": 25, "O 2p": 19, "Bi 6p": 6, "the rest": 5}, "shares_of_the_highest_filled_state_percent": {"O 2p": 67, "Bi 6s": 18, "W 5d": 6, "Cr 3d": 5, "Bi 6p": 1, "the rest": 4}, "shares_of_the_lowest_empty_state_percent": {"W 5d": 58, "O 2p": 19, "Bi 6p": 12, "Cr 3d": 6, "the rest": 4}}, "structure": {"cell": {"a": 4.826, "c": 9.546}, "sites": [["Bi", "2a", 0, 0, 0], ["Cr", "2a", 0, 0, 0.3264], ["W", "2a", 0, 0, 0.6625], ["O", "4c", 0.1691, 0.1691, 0.4958], ["O", "4c", 0.2074, 0.2074, 0.7929], ["O", "4c", 0.2154, 0.2154, 0.1778]], "relaxed_in": "r²SCAN+U (U = 1 eV on Cr and 3 eV on W)", "starting_structure": "a calculated one from the Alexandria database"}, "ground_state": {"method": "r²SCAN+U", "program": "our DFT code", "energy_above_hull_meV_per_atom": 111, "magnetic_order": "antiferromagnetic"}, "notes_on_the_results": {"notes": ["The remaining notes are on the crystal's structure and ground state.", "The ground state's band edges weren't searched for again with spin–orbit coupling, so its gap with that may be too wide."]}, "run_times": {"this_property": ["Our DFT code, r²SCAN+U single point with density of states (36 atoms, 4×4×4 k-mesh, 9×9×9 k-mesh for the density of states, spin-polarised): 2.1 min on 16 vCPUs (AMD EPYC)."]}}